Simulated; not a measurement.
{"formula": "PtAs2", "space_group": "Pa-3", "property": "an insulator's optical gap, which is its quasiparticle gap less the exciton's binding", "method": {"name": "G₀W₀ with the Wannier–Mott model, starting from the crystal as relaxed in r²SCAN", "program": "dft", "as_run": ["Optical gap by G₀W₀, with the Wannier–Mott model in place of the Bethe–Salpeter equation, in the DFT code, from r²SCAN's states on its structure from r²SCAN. Spin–orbit coupling, phonons and the ions' screening are left out."], "by_quantity": ["optical gap: G₀W₀ and the Wannier–Mott model, for the lowest exciton, which may be dark or indirect; estimated for the indirect exciton, with the direct one at 1.23 eV, and with the binding by the Wannier–Mott model"], "in_general": "The lowest singlet exciton's binding energy is taken off G₀W₀'s gap from r²SCAN. Spin–orbit coupling, phonons and the ions' screening are left out. The result missed 45 measured optical gaps above 3 eV by 0.4 eV on average, against HSE06's 0.8. It averaged 0.3 eV too low above 5 eV. Those tests extrapolated the basis, where this calculation takes the DFT code's correction for it, and their errors needn't hold where compact d or f levels form a band edge. The DFT code calculates the quasiparticle levels and solves the equation. Our own scripts extrapolate both in k-points, apply the DFT code's correction for the incomplete basis, subtract the binding from the gap, and use the Wannier–Mott formula for an exciton that is too wide.", "caveats": ["No parameter was fitted to measurement, but r²SCAN is G₀W₀'s usual start here because it came nearest to measured gaps in tests, which may have included this crystal."]}, "notes": ["Optical gap by G₀W₀, with the Wannier–Mott model in place of the Bethe–Salpeter equation, in the DFT code, from r²SCAN's states on its structure from r²SCAN. Spin–orbit coupling, phonons and the ions' screening are left out."], "caution": "Some of these results are doubtful; see the notes after them.", "values": {"optical_gap_by_G₀W₀_and_the_Wannier–Mott_model_in_eV": "0.48 (estimated for the indirect exciton, with the direct one at 1.23 eV, and with the binding by the Wannier–Mott model)", "energy_of_the_lowest_direct_exciton_by_G₀W₀_and_the_Wannier–Mott_model_in_eV": 1.23, "excess_of_the_least_direct_gap_over_the_band_gap_by_G₀W₀_before_the_exciton_in_eV": 0.76, "binding_energy_of_the_exciton_that_the_optical_gap_counts_in_eV": "0.0 (by the Wannier–Mott model)", "band_gap_by_G₀W₀_before_the_exciton_in_eV": 0.48, "is_found_to_have_a_dark_or_weak_lowest_exciton_with_no_bright_line_within_0.4_eV_(counted_as_no_if_its_brightness_isn't_calculated)": false}, "structure": {"cell": {"a": 6.009}, "sites": [["Pt", "4a", 0, 0, 0], ["As", "8c", 0.384, 0.384, 0.384]], "relaxed_in": "r²SCAN", "starting_structure": "a measured one from the Crystallography Open Database"}, "notes_on_the_results": {"notes": ["Band gap by G₀W₀: 0.48 eV, indirect, from a point near k = (0.37, 0.37, 0) to R. The least direct gap is 1.23 eV, at R. Here k is in the reciprocal axes of the conventional cell.", "The bands' curvature at r²SCAN's least direct gap suggests an exciton with a radius of 163 Å, too wide for the equation's k-meshes, so the equation wasn't tried. The Wannier–Mott model stands in, with r²SCAN's masses and an electronic permittivity of 23.70 by perturbation theory. It gives a binding energy of 0.00 eV. The exciton's brightness isn't calculated.", "Optical gap: 0.48 eV, with a numerical error of about 0.25 eV. That error's share from the basis isn't measured for this crystal, but is taken as 40% of G₀W₀'s correction for it, and at least 0.25 eV. The optical gap is an estimate of the indirect exciton's energy. Only the direct exciton is calculated, which lies at 1.23 eV, and the indirect one is taken to be bound as strongly. Light makes an indirect exciton only with a phonon, so absorption begins weakly.", "The compact d levels of Pt converge very slowly with the basis in GW, so where they form a band edge, the gap rests on the DFT code's correction for that basis, and may be off by a few tenths of an eV. But its accuracy isn't established for Pt, where the error may be larger. Spin–orbit coupling changes r²SCAN's gap by under 0.02 eV, which isn't included."], "on_the_method": {"caveats": ["The bands' curvature at r²SCAN's least direct gap suggests an exciton with a radius of 163 Å, too wide for the equation's k-meshes, so the equation wasn't tried. The Wannier–Mott model stands in, with r²SCAN's masses and an electronic permittivity of 23.70 by perturbation theory. It gives a binding energy of 0.00 eV.", "The optical gap is an estimate of the indirect exciton's energy.", "The compact d levels of Pt converge very slowly with the basis in GW, so where they form a band edge, the gap rests on the DFT code's correction for that basis, and may be off by a few tenths of an eV. But its accuracy isn't established for Pt, where the error may be larger."], "uncertainty_of_the_calculation": {"optical gap": "0.25 eV"}}}, "run_times": {"this_calculation": ["G₀W₀@r²SCAN quasiparticle energies with their ground state (12 atoms, 32 k-points, 589 bands, 100 eV screening cutoff): 9.2 min on 4 vCPUs (AMD EPYC).", "G₀W₀@r²SCAN quasiparticle energies with their ground state (12 atoms, 54 k-points, 589 bands, 100 eV screening cutoff): 4.3 min on 16 vCPUs (AMD EPYC).", "G₀W₀@r²SCAN quasiparticle energies without the basis correction, with their ground state (12 atoms, 54 k-points, 589 bands, 100 eV screening cutoff): 68 s on 4 vCPUs (Intel Xeon).", "G₀W₀@r²SCAN quasiparticle energies with the basis correction, with their ground state (12 atoms, 54 k-points, 409 bands, 100 eV screening cutoff): 68 s on 4 vCPUs (Intel Xeon).", "r²SCAN single point with band energies, 4 runs (12 atoms): from 7 s (5×5×5 k-mesh, bands at 8 k-points) to 44 s (250 k-points, bands at 53 k-points) on 4 vCPUs (AMD EPYC), summing to 81 s.", "r²SCAN DFPT permittivity and Born charges with their ground state (12 atoms, 250 k-points, 360-point k-mesh for the field's response in a reduced basis): 10 min on 16 vCPUs (AMD EPYC).", "r²SCAN+SOC single point with band energies (12 atoms, 5×5×5 k-mesh, with a search for the band edges over many further k-points): 2.6 min on 16 vCPUs (AMD EPYC).", "Together these used 5.4 vCPU-hours."]}}